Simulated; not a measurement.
{"formula": "Au5Al2", "space_group": "C2/c", "property": "orbital make-up of the electronic states", "method": {"name": "r²SCAN, with Löwdin's projections of the states", "program": "our DFT code", "known_error": "In our tests on 61 crystals, our DFT code and VASP agreed within 0.05 eV on a centre and 1 point on a share nine times in ten, but another choice of orbitals often changes a share by 10 to 60% of itself, and typically moves a centre by 0.1 eV, or by 0.3 for an early metal's d and 0.7 for a metal's p."}, "notes": ["Our DFT code projects the states on free atoms' orbitals, made orthogonal by Löwdin's method, and our own script averages over energy, so counts and shares are approximate.", "A shell's centre is the mean energy of the middle 80% of its filled states, over all its element's atoms, and its marks are the means around their 10% and 90% points. Its count includes its share of the bonds, so a formally empty shell has one too.", "Energies are from the Fermi level, and states are counted down to −12 eV, or −17 for Al 3p. A shell may have gaps between its marks, so its centre is a mean and needn't be a level. Weight in a distant band can pull a mark far out, and the centre too.", "Densities of states are of both spins, and are converged to about 5%, except beside narrow peaks and in dips. Those at the Fermi level are averaged over about 0.1 eV, so beside a steep edge they take in its tail.", "The rest of the states lies in shells that aren't named, such as most elements' outer s, or in no orbital, as between the atoms. Most metals' empty p shells aren't projected on, so their neighbours' counts and shares take in part of that weight.", "These states are calculated without spin–orbit coupling, which would split Au 5d."], "values": {"filled_shells": {"Au 5d": {"electrons_per_atom": 9.7, "centre_eV": -5.03, "lower_mark_eV": -6.8, "upper_mark_eV": -3.3}, "Al 3p": {"electrons_per_atom": 2.5, "centre_eV": -4.36, "lower_mark_eV": -7.8, "upper_mark_eV": -0.7}}, "states_at_the_fermi_level_per_eV_per_atom": 0.25, "mean_states_per_eV_per_atom_in_ranges_from_the_fermi_level": {"−1.5 to 0 eV": 0.31, "−0.3 to 0 eV": 0.25, "0 to 0.3 eV": 0.25, "0 to 1.5 eV": 0.26}, "shares_at_the_fermi_level_percent": {"Al 3p": 39, "Au 5d": 21, "the rest": 39}, "states_at_the_fermi_level_per_eV_per_atom_of_its_element": {"Au 5d": 0.076, "Al 3p": 0.35}}, "structure": {"cell": {"a": 13.535, "b": 6.403, "c": 6.2, "beta": 116.23}, "sites": [["Au", "4e", 0, 0.0396, 0.25], ["Au", "8f", 0.0862, 0.3421, 0.6387], ["Au", "8f", 0.2343, 0.0179, 0.4707], ["Al", "8f", 0.1249, 0.2621, 0.1046]], "relaxed_in": "r²SCAN", "starting_structure": "a calculated one from the Alexandria database"}, "ground_state": {"method": "r²SCAN", "program": "our DFT code", "energy_above_hull_meV_per_atom": 14, "magnetic_order": "none"}, "notes_on_the_results": {"notes": ["Within 1.5 eV of the Fermi level the density of states, per eV and atom and averaged over about 0.1 eV, is highest (0.36) at −1.40 eV. Within 1.5 eV of the Fermi level it is lowest (0.23) at the upper end of that range."]}, "run_times": {"this_property": ["Our DFT code, r²SCAN single point with density of states (14 atoms, 7×7×7 k-mesh, 12×12×12 k-mesh for the density of states): 61 s on 16 vCPUs (AMD EPYC)."]}}